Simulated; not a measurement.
{"formula": "Cs2LiGaF6", "space_group": "P-3m1", "property": "electric field gradients and quadrupole couplings", "method": {"name": "r²SCAN", "program": "dft", "known_error": "In our tests on 74 crystals, 83 quadrupole couplings of various elements lay typically 10% from the measured ones, and within 25% four times in five, though small ones can be far off."}, "notes": ["The gradients are for atoms at rest. Vzz is the tensor's principal value of largest size. A coupling is the size of eQVzz/h, for the isotope's tabulated quadrupole moment Q (Stone, IAEA, INDC(NDS)-0833, 2021).", "The remaining notes are on the crystal's structure and ground state.", "The gap of a halide in r²SCAN is typically 25 to 35% too narrow, by our tests."], "structure": {"cell": {"a": 6.231, "c": 5.047}, "sites": [["Cs", "2d", "1/3", "2/3", 0.2276], ["Li", "1a", 0, 0, 0], ["Ga", "1b", 0, 0, 0.5], ["F", "6i", 0.1388, 0.8612, 0.731]], "relaxed_in": "r²SCAN", "starting_structure": "a measured one from the Crystallography Open Database"}, "values": {"sites": {"Cs": {"Vzz_1e21_V_per_m2": 4.08, "asymmetry": 0.0, "isotope": "133Cs", "quadrupole_coupling_size_MHz": 0.338, "highest_NQR_line_MHz": 0.072}, "Li": {"Vzz_1e21_V_per_m2": 0.111, "asymmetry": 0.0, "isotope": "7Li", "quadrupole_coupling_size_MHz": 0.107, "highest_NQR_line_MHz": 0.054}, "Ga": {"Vzz_1e21_V_per_m2": -1.9, "asymmetry": 0.0, "Vzz_axis": "along c", "isotope": "69Ga", "quadrupole_coupling_size_MHz": 7.86, "highest_NQR_line_MHz": 3.93}, "F": {"Vzz_1e21_V_per_m2": 7.93, "asymmetry": 0.25}}}, "ground_state": {"method": "r²SCAN", "program": "dft", "energy_above_hull_meV_per_atom": 0, "magnetic_order": "none"}, "notes_on_the_results": {"notes": ["By Löwdin's projections, Ga's p orbital along the axis of Vzz holds 0.41 electrons, and the two across it 0.39 each on average. These counts move charge from anions to cations, so they compare only between sites with like neighbours, and to about 0.03 electron. In our tests an imbalance of under 0.2 electron followed the gradient poorly."]}, "run_times": {"this_property": ["r²SCAN single point with electric field gradients (10 atoms, 252 k-points): 8 s on 4 vCPUs (AMD EPYC).", "r²SCAN single point (10 atoms, 252 k-points): 9 s on 4 vCPUs (AMD EPYC).", "Together these used 68 vCPU-seconds."]}}